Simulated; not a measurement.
{"film": "amorphous In–Ga oxide (In:Ga = 1:1)", "defect": "an oxygen vacancy", "method": "Plane-wave PAW DFT in VASP 6.6.1, with the potentials In_d, Ga_d_GW, Zn, O and H, at 450 eV, in a periodic amorphous cell of about 72 metal atoms, made self-consistent at the one k-point (¼, ¼, ¼). Each run begins with a rough one in PBEsol, which in a charged cell gives a BRMIX warning, as it starts from neutral atoms. Every run is a single point at a structure that r²SCAN relaxed in our DFT code, in a cell that a learned potential had quenched. A defect's structure is a minimum from a search about one site. It needn't be the lowest there, nor its charge the stable one. The cell has one defect for about 100 O, and a uniform background cancels any charge. Its O are matched to the perfect film's by the least movement, which also names any vacant site, and a distance from the defect is from the nearest of that site and its H. r²SCAN and LAK are meta-GGAs, and HSE06 is a screened hybrid. A hyperfine coupling, as ESR or ENDOR sees it, is between the cell's one unpaired electron and a nucleus, with the atoms at rest, scalar relativity and no spin–orbit coupling. It has an isotropic (Fermi contact) part and a dipolar one, and its principal values include both. The core's polarisation is included for O, and left out for the metals. The nuclear g-factors are 5.586 for ¹H, −0.758 for ¹⁷O, 1.231 for ¹¹⁵In, 1.344 for ⁶⁹Ga and 0.350 for ⁶⁷Zn, from PySCF's table. An atom's spin is that within its own sphere, so the atoms' spins add up to less than one, and H's small sphere holds only about 37% of a neutral H atom's. The spread is the share of the atoms over which the spin lies, by the participation ratio of their spins' sizes. The pattern's standard deviation is that in field of all the ESR lines together, resolved splittings included, from the couplings of all the cell's In, Ga and H, taken as those isotopes, over all directions, at a g of 2 and in a much greater field. It isn't one line's width, and where one nucleus gives most of it, ESR may see separate lines. In, Ga and Zn count as bonded to O within 2.65, 2.35 and 2.5 Å, and to H within 2.45, 2.2 and 2.25, and H to O within 1.3.", "film's_making": "The film is modelled by 8 cubic, periodic and stoichiometric cells of 180 atoms, with no surface and no hydrogen of their own. A learned potential cooled each from a melt, at 10 K/ps from 1,900 to 700 K, at no pressure. r²SCAN relaxed the cells to zero pressure, though a cube keeps a shear stress of about 1 GPa, and aged them: it put a vacancy (neutral, and +2) or a proton at each O, or a hydride beside each metal atom, relaxed, undid that and relaxed again, and kept any form that was over 0.04 eV lower with no O–O or metal–metal bond. A wider search can still find lower ones. A sputtered or ALD film isn't made so, and its structure may differ.", "known_errors": "Such a form is almost never the stable one, and many sites have none. Of about 2,100, 99% lay over the mean of the two neighbouring charges in HSE06, and a neutral H atom by 1.7 to 3.2 eV. In eight small radicals in r²SCAN, each element's largest principal values were on average within 3% of those of PySCF with all electrons. In another, whose spin lies in a p orbital of O, r²SCAN's isotropic part there was 50% too large, and HSE06's 4%. At a Zn with spin in its d shell, the core's term that is left out can exceed the isotropic coupling. In six defects' cells in r²SCAN, four k-points moved the largest isotropic coupling by at most 3%, though in three the gap closed, so a larger cell, which wasn't tried, might not hold the electron so. LAK's and HSE06's values are at r²SCAN's structure, and would differ at their own. No second code has repeated a film.", "lab_check": "Against the largest principal values at ten nuclei, of interstitial Zn in ZnSe, H in CaF₂, muonium in MgO and the radicals ZnH, GaO and InO, HSE06's median miss was 5%, with eight within 30%, which passes our bars of 15% and three quarters. r²SCAN's was 5%, and LAK's 6%. But the only Ga and In among them, in GaO and InO, were 46 and 68% too small in HSE06, 30 and 44% in r²SCAN, and 10 and 12% in LAK. We found no measured coupling of a vacancy, or in a film.", "series": "Hyperfine couplings: oxygen vacancies in amorphous In–Ga oxide (In:Ga = 1:1)", "cell": {"name": "cell 2, site 170, from a later search", "atoms_with_no_defect": "In36 Ga36 O108", "side_Å": 13.21, "film's_density_g/cm³": 6.02}, "charge": "+1", "metals_about_the_vacant_site_in_the_perfect_film": "In2Ga", "atoms_within_4_Å_of_the_defect_or_described_below,_by_their_numbers_in_this_cell,_xyz_in_Å": "the vacant site: 0.00 0.00 0.00; Ga 70: -0.06 -0.87 1.41; In 11: 1.81 0.29 -0.55; O 89: 0.50 1.55 -1.67; O 149: -1.24 0.21 2.23; O 134: -2.69 -0.37 -0.05; In 30: -2.16 1.46 0.87; O 146: -0.97 -2.46 1.12; O 140: -0.65 2.79 0.62; O 116: 2.60 -1.53 0.35; Ga 66: -0.73 0.87 -2.89; O 107: 1.26 -0.84 2.71; O 78: -0.74 -0.95 -2.90; Ga 45: 0.82 -1.87 -2.48; O 106: 2.30 -0.82 -2.31; O 81: 0.53 -3.21 -1.28; Ga 36: -2.79 -2.00 0.76; O 117: -2.42 1.47 -2.23; O 173: 3.34 1.56 0.05; In 5: -0.05 3.54 -1.23; Ga 40: 2.60 -2.04 2.13; In 18: 4.46 -1.78 -0.71; In 14: -2.38 0.72 4.01", "electrons": "one more than O²⁻, OH⁻, H⁻ and H₂ need", "energy_over_the_mean_of_the_two_neighbouring_charges'_forms_in_HSE06_in_dft,_which_is_positive_if_this_form_is_never_the_stable_one_eV": 1.0, "spin's_spread": {"r²SCAN": 0.043, "LAK": 0.042, "HSE06": 0.039}, "atom_with_the_most_spin_in_its_sphere": {"r²SCAN": "Ga 70", "LAK": "Ga 70", "HSE06": "Ga 70"}, "nuclei,_which_are_any_H_and_the_atoms_with_the_most_spin_or_contact_density": [{"nucleus": "⁶⁹Ga of atom 70", "neighbours": "O at 1.80, 1.85 and 1.86 Å; nearest metal In at 2.95 Å", "from_the_defect_Å": 1.65, "in_the_perfect_film": "O at 1.81, 1.85, 1.85 and 1.86 Å; nearest metal Ga at 2.85 Å", "moved_from_there_Å": 0.27, "spin_in_s,_p_and_d": {"r²SCAN": "0.069 0.093 0.010", "LAK": "0.071 0.094 0.010", "HSE06": "0.071 0.096 0.012"}, "isotropic_coupling_MHz": {"r²SCAN": 1322, "LAK": 1362, "HSE06": 1328}, "principal_values_MHz": {"r²SCAN": [1258, 1260, 1446], "LAK": [1294, 1296, 1497], "HSE06": [1262, 1265, 1456]}}, {"nucleus": "¹¹⁵In of atom 11", "neighbours": "O at 2.07, 2.13, 2.13 and 2.18 Å; nearest metal Ga at 2.95 Å", "from_the_defect_Å": 1.92, "in_the_perfect_film": "O at 2.05, 2.06, 2.13, 2.17 and 2.20 Å; nearest metal Ga at 3.07 Å", "moved_from_there_Å": 0.14, "spin_in_s,_p_and_d": {"r²SCAN": "0.044 0.047 0.014", "LAK": "0.044 0.051 0.013", "HSE06": "0.051 0.049 0.015"}, "isotropic_coupling_MHz": {"r²SCAN": 1308, "LAK": 1232, "HSE06": 1390}, "principal_values_MHz": {"r²SCAN": [1251, 1254, 1418], "LAK": [1173, 1173, 1351], "HSE06": [1329, 1330, 1510]}}, {"nucleus": "¹⁷O of atom 116", "neighbours_(and_how_many_O_each_metal_has)": "Ga at 1.86 Å (4 O), In at 2.15 Å (5 O), In at 2.18 Å (4 O)", "from_the_defect_Å": 3.04, "in_the_perfect_film": "Ga at 1.84 Å (4 O), In at 2.13 Å (5 O), In at 2.20 Å (5 O)", "moved_from_there_Å": 0.07, "spin_in_s,_p_and_d": {"r²SCAN": "0.008 0.087 0.000", "LAK": "0.008 0.086 0.000", "HSE06": "0.008 0.087 0.000"}, "isotropic_coupling_MHz": {"r²SCAN": -67, "LAK": -70, "HSE06": -68}, "principal_values_MHz": {"r²SCAN": [-50, -50, -101], "LAK": [-54, -54, -101], "HSE06": [-51, -51, -102]}}, {"nucleus": "¹⁷O of atom 89", "neighbours_(and_how_many_O_each_metal_has)": "Ga at 1.87 Å (4 O), In at 2.12 Å (5 O), In at 2.13 Å (4 O)", "from_the_defect_Å": 2.33, "in_the_perfect_film": "Ga at 1.86 Å (4 O), In at 2.11 Å (5 O), In at 2.17 Å (5 O)", "moved_from_there_Å": 0.55, "spin_in_s,_p_and_d": {"r²SCAN": "0.005 0.062 0.000", "LAK": "0.005 0.064 0.000", "HSE06": "0.006 0.059 0.000"}, "isotropic_coupling_MHz": {"r²SCAN": -47.0, "LAK": -48.3, "HSE06": -47.3}, "principal_values_MHz": {"r²SCAN": [-34.7, -35.0, -71.2], "LAK": [-36.5, -36.8, -71.4], "HSE06": [-35.5, -35.8, -70.6]}}, {"nucleus": "¹¹⁵In of atom 18", "neighbours": "O at 2.04, 2.12, 2.16, 2.21 and 2.23 Å; nearest metal Ga at 2.97 Å", "from_the_defect_Å": 4.86, "in_the_perfect_film": "O at 2.04, 2.13, 2.13, 2.23 and 2.24 Å; nearest metal Ga at 2.99 Å", "moved_from_there_Å": 0.02, "spin_in_s,_p_and_d": {"r²SCAN": "0.002 0.002 0.001", "LAK": "0.002 0.002 0.001", "HSE06": "0.002 0.002 0.001"}, "isotropic_coupling_MHz": {"r²SCAN": 71.7, "LAK": 63.7, "HSE06": 59.1}, "principal_values_MHz": {"r²SCAN": [68.7, 69.0, 77.2], "LAK": [60.8, 60.9, 69.4], "HSE06": [56.3, 56.5, 64.6]}}, {"nucleus": "¹¹⁵In of atom 14", "neighbours": "O at 2.14, 2.15, 2.16, 2.18, 2.18 and 2.24 Å; nearest metal Ga at 3.04 Å", "from_the_defect_Å": 4.72, "in_the_perfect_film": "O at 2.11, 2.14, 2.18, 2.18, 2.20 and 2.24 Å; nearest metal Ga at 3.03 Å", "moved_from_there_Å": 0.18, "spin_in_s,_p_and_d": {"r²SCAN": "0.002 0.002 0.001", "LAK": "0.002 0.002 0.001", "HSE06": "0.002 0.002 0.001"}, "isotropic_coupling_MHz": {"r²SCAN": 68.4, "LAK": 60.7, "HSE06": 61.2}, "principal_values_MHz": {"r²SCAN": [65.3, 65.5, 74.4], "LAK": [57.5, 57.6, 67.1], "HSE06": [58.2, 58.3, 67.1]}}], "ESR_pattern's_standard_deviation_mT": {"whole": {"r²SCAN": 145.0, "LAK": 138.4, "HSE06": 152.8}, "without_the_nucleus_that_adds_most": {"r²SCAN": 54.4, "LAK": 55.6, "HSE06": 54.3}}, "run_times": ["r²SCAN single point with spin, and hyperfine couplings, in VASP (179 atoms): 1,276 s on 16 vCPUs (AMD EPYC).", "LAK single point with spin, and hyperfine couplings, in VASP (179 atoms): 1,828 s on 16 vCPUs (Intel Xeon).", "HSE06 single point with spin, and hyperfine couplings, in VASP (179 atoms): 3,863 s on 32 vCPUs (AMD EPYC)."]}